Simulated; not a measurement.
{"formula": "CaNiF4", "space_group": "I4/mcm", "property": "magnetic ground state among collinear orders", "method": {"name": "r²SCAN+U (U = 2.4 eV on Ni)", "program": "dft", "known_error": "On oxides and halides with a U in our tests, it told rightly whether a magnet has a net moment or is an antiferromagnet in 158 of 184, missed measured ordered moments by 0.3 μB on average, and gave an order to 10 of 11 that really have none. Its competing phases and elements may have used any of our builds. Put on one zero, their energies agreed within 0.13 meV per atom in nine of ten, but about one magnetic run in fifty ended in another state."}, "notes": ["The moments are spins alone, and a site's is that within a sphere whose radius is about 0.4 of its atom's shortest bond.", "In our tests on five chlorides and bromides, the gap in r²SCAN with a U was up to 1.5 eV too narrow. We have tested no fluoride, whose gap may be several eV too narrow."], "caution": "Some of these results are doubtful; see the notes after them.", "structure": {"cell": {"a": 5.331, "c": 10.442}, "sites": [["Ca", "4a", 0, 0, 0.25], ["Ni", "4d", 0, 0.5, 0], ["F", "16l", 0.1927, 0.6927, 0.1248]], "relaxed_in": "r²SCAN+U (U = 2.4 eV on Ni)", "starting_structure": "a calculated one from the Materials Project"}, "values": {"magnetic_order": "ferromagnetic", "kind_of_order_is_decided_in_this_method": false, "net_moment_μB_per_formula_unit": 2.0, "magnetisation_T": 0.31, "site_moments_μB": {"Ni": 1.73, "F": 0.04}, "list_of_orders": [{"order": "spins opposed in none of the Ni–Ni pairs at 3.77 Å and all at 5.22 Å", "energy_meV_per_magnetic_atom": -0.2}, {"order": "parallel spins", "energy_meV_per_magnetic_atom": 0}, {"order": "spins opposed in half of the Ni–Ni pairs at 3.77 Å and half at 5.22 Å", "energy_meV_per_magnetic_atom": 1.0}, {"order": "spins opposed in half of the Ni–Ni pairs at 3.77 Å and none at 5.22 Å", "energy_meV_per_magnetic_atom": 1.0}, {"order": "spins opposed in all of the Ni–Ni pairs at 3.77 Å and none at 5.22 Å", "energy_meV_per_magnetic_atom": 1.9}]}, "ground_state": {"method": "r²SCAN+U", "program": "dft", "energy_above_hull_meV_per_atom": 87}, "notes_on_the_results": {"notes": ["By their coarse meshes of k-points, the list's energies can be several meV off.", "Another structure of this formula, one built by analogy with a form of BaNiF₄, in space group Cmc2_1, lies 19 meV per atom below the crystal.", "The magnetic order is undecided, since the lowest states are too close to rank with confidence. One of them has opposed spins and no net moment, and the values are for another.", "No state is clearly lower than this one, of those found from eight collinear starts. The list's distances and energies, per Ni, are from rougher runs with fewer k-points, on the structure relaxed from parallel spins. With the full k-points, and relaxed only where that promised a gain, the best other state lies 0.2 meV per Ni lower. That is so slight that parallel spins are shown by convention. The gap depends on the order: in r²SCAN+U and on the same k-points, another state, with opposed spins and no net moment, has a gap that is 0.20 eV wider. The list leaves out further states, from +1.0 up.", "The electrons with a U may settle in several states, and this is the lowest that a search found in this cell."]}}